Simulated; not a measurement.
{"material": "amorphous P₀.₇Si₀.₃O₂.₃₅ on 4H-SiC", "family": "amorphous insulators on GaN and silicon carbide", "design": {"channel": "4H-SiC", "host": "P", "guest": "Si", "share": 0.3, "nitrogen": 0}, "what": "one cell of amorphous P₀.₇Si₀.₃O₂.₃₅", "formula": "O80P24Si10", "method": "Quenched from the melt with the learned potential PET-MAD, which also gave the vibrations, and relaxed with its cell in r²SCAN (our DFT code). The gap with vibrations is from one snapshot, so its difference from the gap at rest is noisy. A gap is at Γ. It passes over one filled level for every 20 anions, and up to as many empty ones that are spread over fewer than ten atoms. The optical permittivity is from r²SCAN in VASP.", "check_against_measurements": {"summary": "Barriers for holes were compared with 18 photoemission values from three groups, mostly of simple oxides on GaN. A change of insulator within one group's values was 0.63 eV off, against 1.03 eV for predicting no change, but among the metal oxides alone it was hardly better than predicting no change. Barriers for electrons failed the same check (1.6 eV off, no better than no change), and oxynitrides, the interface's own dipole and the other properties are unchecked.", "properties": {"barrier for holes": {"bar": "missed, with an error in a change of 0.63 eV, where 0.5 was allowed and predicting no change gives 1.03", "least_change_taken_as_resolved": "0.65 eV"}}, "failed": {"barrier for electrons": "an error in a change of 1.63 eV, against a bar of 0.50 and 1.60 for predicting no change"}}, "known_limit": "Against 12 measured cases on GaN and SiC, ten of this method's conduction edges were within about 0.8 eV, as often high as low. MgO's was about 3 eV too low, and that of an oxide of Al and Ti 1.5 eV too high. So a change in the barrier for electrons between insulators was no better than predicting none.", "caveats": ["By our own rule, a cell is partly crystallised if its cations' strongest Bragg peak is over half a perfect crystal's. Glassy ones have 0.15 to 0.4 of it, and some lie between.", "The hybrid's gaps of these glasses can miss those of real films by about 2 eV either way. Silica's is 9.9 eV against a measured 8.9 (Afanas'ev and Stesmans, 2000), and MgO's barriers on GaN are 2.3 eV for holes and 0.1 for electrons, against a measured 1.2 and 2.8 (Supardan and colleagues, 2019)."], "quench_ps": 13.8, "partly_crystallised": false, "density_g_cm3": 1.763, "optical_permittivity_zz": 1.864, "gap_ev": {"r2scan": 5.323, "hse06": 6.444, "dielectric_dependent_pbe0": 10.228, "dielectric_dependent_pbe0_with_vibrations": 9.782}, "cations": {"P": {"anions_around": 4.0, "median_bond_angstrom": 1.574}, "Si": {"anions_around": 4.0, "median_bond_angstrom": 1.625}}, "largest_force_left_ev_angstrom": 0.094, "structure_from_learned_potential": {"lattice_angstrom": [[13.063, 0.0, 0.0], [0.0, 13.063, 0.0], [0.0, 0.0, 13.063]], "sites_fractional": [["O", 0.9847, 0.6149, 0.2617], ["O", 0.588, 0.3953, 0.3135], ["O", 0.2352, 0.1645, 0.4133], ["O", 0.3092, 0.1988, 0.8195], ["P", 0.3699, 0.6039, 0.982], ["P", 0.8279, 0.2162, 0.9173], ["P", 0.1834, 0.2622, 0.4011], ["P", 0.6293, 0.8518, 0.8358], ["O", 0.4173, 0.3036, 0.9592], ["O", 0.0574, 0.6088, 0.0132], ["O", 0.6011, 0.2922, 0.4881], ["Si", 0.4548, 0.7427, 0.5101], ["O", 0.5992, 0.9997, 0.4658], ["O", 0.5568, 0.8917, 0.1838], ["O", 0.6249, 0.2244, 0.0836], ["O", 0.7334, 0.3876, 0.1237], ["P", 0.5837, 0.5835, 0.4384], ["O", 0.2852, 0.4487, 0.5132], ["O", 0.5869, 0.3812, 0.9908], ["P", 0.4962, 0.9797, 0.2127], ["O", 0.5655, 0.2489, 0.8453], ["P", 0.0391, 0.1523, 0.2844], ["O", 0.2412, 0.8356, 0.6759], ["P", 0.7268, 0.6796, 0.9393], ["O", 0.2318, 0.2504, 0.9992], ["O", 0.2444, 0.3499, 0.3458], ["P", 0.6533, 0.1145, 0.1297], ["O", 0.1317, 0.1061, 0.2159], ["O", 0.6699, 0.9656, 0.858], ["O", 0.4361, 0.1438, 0.6648], ["O", 0.36, 0.9102, 0.974], ["O", 0.1266, 0.3424, 0.8522], ["O", 0.8184, 0.9584, 0.991], ["P", 0.6787, 0.3286, 0.049], ["O", 0.6996, 0.5821, 0.4213], ["O", 0.4148, 0.5254, 0.0458], ["O", 0.3876, 0.589, 0.8611], ["O", 0.4751, 0.8484, 0.4493], ["O", 0.4049, 0.717, 0.9928], ["P", 0.7327, 0.0139, 0.9489], ["Si", 0.179, 0.4372, 0.7907], ["Si", 0.3809, 0.0404, 0.6191], ["O", 0.303, 0.4264, 0.8147], ["O", 0.6515, 0.6056, 0.905], ["O", 0.3906, 0.995, 0.1572], ["O", 0.2663, 0.0845, 0.6485], ["O", 0.8189, 0.5267, 0.286], ["O", 0.3805, 0.7958, 0.8065], ["Si", 0.3218, 0.1879, 0.6964], ["O", 0.4315, 0.3477, 0.416], ["Si", 0.3337, 0.2131, 0.9382], ["P", 0.859, 0.6901, 0.0613], ["O", 0.7446, 0.7098, 0.2789], ["O", 0.7493, 0.1068, 0.1838], ["O", 0.6014, 0.8354, 0.7302], ["O", 0.8783, 0.1848, 0.0273], ["O", 0.8474, 0.657, 0.939], ["Si", 0.3331, 0.4191, 0.403], ["P", 0.7851, 0.6293, 0.3439], ["O", 0.8694, 0.5822, 0.1126], ["O", 0.4129, 0.7575, 0.6244], ["P", 0.9851, 0.1915, 0.075], ["O", 0.285, 0.2922, 0.6441], ["P", 0.4004, 0.6293, 0.3286], ["O", 0.6438, 0.047, 0.0262], ["O", 0.0437, 0.0918, 0.0497], ["O", 0.7494, 0.2988, 0.9515], ["Si", 0.2157, 0.3747, 0.5828], ["O", 0.0368, 0.5431, 0.4363], ["O", 0.3738, 0.6901, 0.2402], ["O", 0.5501, 0.0891, 0.1864], ["Si", 0.4205, 0.8174, 0.9211], ["P", 0.3501, 0.8326, 0.6957], ["O", 0.1435, 0.5407, 0.8513], ["O", 0.7622, 0.1193, 0.8925], ["P", 0.4005, 0.4926, 0.7886], ["O", 0.2156, 0.0204, 0.0678], ["O", 0.3527, 0.5201, 0.3332], ["O", 0.0845, 0.2548, 0.3269], ["O", 0.9023, 0.2466, 0.8417], ["P", 0.5546, 0.363, 0.4159], ["P", 0.1144, 0.0208, 0.129], ["O", 0.5428, 0.8411, 0.9189], ["P", 0.5185, 0.332, 0.9021], ["P", 0.0009, 0.6382, 0.3876], ["P", 0.9172, 0.5296, 0.2126], ["O", 0.1662, 0.4451, 0.0172], ["O", 0.4921, 0.4306, 0.8374], ["O", 0.7209, 0.7864, 0.879], ["O", 0.5243, 0.6103, 0.337], ["P", 0.4969, 0.9668, 0.4406], ["O", 0.5481, 0.484, 0.4848], ["O", 0.1545, 0.437, 0.6713], ["Si", 0.1423, 0.3307, 0.9742], ["O", 0.9838, 0.0843, 0.3505], ["O", 0.925, 0.7731, 0.0906], ["O", 0.0397, 0.2844, 0.031], ["O", 0.4039, 0.0153, 0.4997], ["O", 0.1408, 0.3124, 0.5023], ["P", 0.1451, 0.5565, 0.9718], ["O", 0.4592, 0.9928, 0.326], ["O", 0.249, 0.6161, 0.9916], ["O", 0.7341, 0.7099, 0.0578], ["O", 0.3746, 0.1093, 0.9901], ["O", 0.3768, 0.6761, 0.4381], ["O", 0.4144, 0.5203, 0.6825], ["O", 0.9617, 0.4306, 0.1897], ["Si", 0.3379, 0.0063, 0.0461], ["O", 0.9692, 0.2, 0.1908], ["O", 0.8752, 0.6519, 0.4173], ["O", 0.0489, 0.7389, 0.396], ["O", 0.5595, 0.6727, 0.5135], ["O", 0.0685, 0.9256, 0.1584], ["O", 0.409, 0.9376, 0.685]]}, "structure_after_r2scan": {"lattice_angstrom": [[13.254, 0.177, 0.302], [0.177, 12.88, 0.125], [0.302, 0.125, 12.726]], "sites_fractional": [["O", 0.99, 0.5365, 0.2097], ["O", 0.6778, 0.3229, 0.4469], ["O", 0.289, 0.1666, 0.3809], ["O", 0.2964, 0.1899, 0.8121], ["P", 0.3615, 0.5955, 0.9954], ["P", 0.7938, 0.2444, 0.972], ["P", 0.2452, 0.2705, 0.3671], ["P", 0.6147, 0.8923, 0.849], ["O", 0.4118, 0.285, 0.9438], ["O", 0.0621, 0.6468, 0.9774], ["O", 0.5172, 0.31, 0.5802], ["Si", 0.5032, 0.7508, 0.5119], ["O", 0.5411, 0.0595, 0.4331], ["O", 0.5292, 0.9148, 0.1473], ["O", 0.5464, 0.2616, 0.1401], ["O", 0.6281, 0.4408, 0.1556], ["P", 0.6283, 0.5758, 0.4575], ["O", 0.3392, 0.4434, 0.499], ["O", 0.5577, 0.385, 0.9854], ["P", 0.4549, 0.977, 0.2065], ["O", 0.585, 0.2325, 0.8593], ["P", 0.0773, 0.1876, 0.2784], ["O", 0.267, 0.7224, 0.688], ["P", 0.7282, 0.7127, 0.919], ["O", 0.2214, 0.2683, 0.9893], ["O", 0.3174, 0.355, 0.3186], ["P", 0.5864, 0.1454, 0.1671], ["O", 0.1402, 0.1053, 0.2045], ["O", 0.6389, 0.0037, 0.8918], ["O", 0.4185, 0.0986, 0.6671], ["O", 0.344, 0.8975, 0.9706], ["O", 0.1358, 0.358, 0.8248], ["O", 0.7522, 0.9682, 0.05], ["P", 0.6126, 0.3536, 0.09], ["O", 0.7431, 0.5587, 0.4384], ["O", 0.3627, 0.5236, 0.0838], ["O", 0.4242, 0.5557, 0.8937], ["O", 0.5333, 0.862, 0.4596], ["O", 0.4065, 0.705, 0.0075], ["P", 0.6926, 0.0426, 0.992], ["Si", 0.1927, 0.4533, 0.7622], ["Si", 0.3467, 0.0082, 0.6237], ["O", 0.3104, 0.4427, 0.7999], ["O", 0.6617, 0.6401, 0.8738], ["O", 0.346, 0.9814, 0.1627], ["O", 0.2452, 0.0836, 0.6387], ["O", 0.8057, 0.5368, 0.255], ["O", 0.4005, 0.7698, 0.8137], ["Si", 0.3165, 0.1735, 0.687], ["O", 0.5024, 0.3688, 0.3901], ["Si", 0.3178, 0.2085, 0.9319], ["P", 0.8543, 0.7022, 0.0428], ["O", 0.7907, 0.7205, 0.3318], ["O", 0.6741, 0.1349, 0.2292], ["O", 0.5845, 0.8968, 0.7413], ["O", 0.8754, 0.2041, 0.0577], ["O", 0.8493, 0.6968, 0.914], ["Si", 0.3938, 0.4253, 0.3848], ["P", 0.8206, 0.6132, 0.3508], ["O", 0.8666, 0.5832, 0.0719], ["O", 0.4476, 0.7669, 0.6243], ["P", 0.9869, 0.2202, 0.0743], ["O", 0.303, 0.2847, 0.6321], ["P", 0.4665, 0.6364, 0.3238], ["O", 0.5991, 0.1013, 0.0498], ["O", 0.0441, 0.1172, 0.0436], ["O", 0.7105, 0.2895, 0.0498], ["Si", 0.2548, 0.3749, 0.5593], ["O", 0.9808, 0.3966, 0.3533], ["O", 0.4623, 0.7034, 0.232], ["O", 0.482, 0.0985, 0.2076], ["Si", 0.421, 0.8064, 0.9306], ["P", 0.3542, 0.7849, 0.7031], ["O", 0.1447, 0.5581, 0.8168], ["O", 0.7553, 0.1363, 0.939], ["P", 0.4168, 0.4944, 0.7884], ["O", 0.1831, 0.9885, 0.0566], ["O", 0.4044, 0.5366, 0.3235], ["O", 0.1578, 0.2748, 0.2829], ["O", 0.8361, 0.3089, 0.8886], ["P", 0.5764, 0.3483, 0.4883], ["P", 0.091, 0.0286, 0.1253], ["O", 0.536, 0.8469, 0.9328], ["P", 0.5172, 0.3158, 0.8943], ["P", 0.0158, 0.5029, 0.3365], ["P", 0.888, 0.504, 0.1661], ["O", 0.15, 0.4668, 0.9929], ["O", 0.4934, 0.3997, 0.8066], ["O", 0.7153, 0.8285, 0.8728], ["O", 0.5813, 0.5944, 0.3471], ["P", 0.4792, 0.9694, 0.4337], ["O", 0.5816, 0.4878, 0.5183], ["O", 0.1842, 0.4466, 0.6383], ["Si", 0.1364, 0.3497, 0.9511], ["O", 0.0276, 0.1476, 0.3724], ["O", 0.9143, 0.776, 0.093], ["O", 0.0291, 0.3052, 0.0015], ["O", 0.3805, 0.9665, 0.5076], ["O", 0.1923, 0.3202, 0.4679], ["P", 0.1435, 0.5795, 0.9386], ["O", 0.4286, 0.9472, 0.3242], ["O", 0.2528, 0.6248, 0.9524], ["O", 0.7306, 0.7206, 0.0445], ["O", 0.3397, 0.1009, 0.9937], ["O", 0.434, 0.6883, 0.4329], ["O", 0.4385, 0.5536, 0.6931], ["O", 0.8786, 0.3996, 0.1272], ["Si", 0.3061, 0.9914, 0.044], ["O", 0.0033, 0.2391, 0.191], ["O", 0.9259, 0.5849, 0.3913], ["O", 0.1143, 0.5432, 0.3576], ["O", 0.6072, 0.6787, 0.5189], ["O", 0.0183, 0.9567, 0.1675], ["O", 0.335, 0.9059, 0.699]]}, "run_times": ["r²SCAN and HSE06 on the channel's crystal in our DFT code (8 atoms): 8 s on 16 vCPUs (Intel Xeon).", "melt, quench and vibrations of the glass with PET-MAD, 6 runs (114 atoms): 2,326 to 2,442 s each on 4 vCPUs (AMD EPYC).", "r²SCAN relaxation of the glass in our DFT code, 5 runs (114 atoms): 423 to 877 s each on 16 vCPUs (AMD EPYC, Intel Xeon).", "levels of the glass in our DFT code, once with HSE06 and twice with dielectric-dependent PBE0, 5 runs (114 atoms): 280 to 1,039 s each on 16 vCPUs (AMD EPYC, Intel Xeon).", "r²SCAN relaxation of the glass in our DFT code, with no result: 3,830 s on 16 vCPUs (AMD EPYC).", "melt and quench of the insulator on the channel with PET-MAD, 10 runs (284 atoms): 1,264 to 2,350 s each on 16 vCPUs (AMD EPYC, Intel Xeon).", "r²SCAN relaxation of the stack in our DFT code, 10 runs (380 atoms): 287 to 740 s each on 16 vCPUs (AMD EPYC, Intel Xeon)."]}